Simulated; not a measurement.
{"formula": "Sc3HfBi4", "space_group": "Cmmm", "property": "plasma frequency and Fermi velocity", "method": {"name": "r²SCAN+rVV10", "program": "The DFT code and BoltzTraP2 26.3.1", "known_error": "In our tests on 28 metals, its plasma frequencies missed the measured ones by 13% in the median and were mostly too high, most of all in the magnets Fe and FeSn, at 1.7 and 2.6 times the measured."}, "notes": ["BoltzTraP2 interpolated the bands from 432 irreducible k-points. The sums over the Fermi surface are at 300 K, without spin–orbit coupling. The plasma frequency is Drude's, unscreened. All electrons are taken to have one mean free path λ, which isn't calculated. Correlations that make electrons heavier are left out."], "structure": {"cell": {"a": 8.437, "b": 11.917, "c": 4.208}, "sites": [["Sc", "2a", 0, 0, 0], ["Sc", "4f", 0.25, 0.25, 0.5], ["Hf", "2b", 0.5, 0, 0], ["Bi", "4h", 0.2508, 0, 0.5], ["Bi", "4i", 0, 0.2505, 0]], "relaxed_in": "r²SCAN+rVV10", "starting_structure": "a calculated one from the Alexandria database"}, "values": {"plasma_frequency_eV": 3.52, "rms_fermi_velocity_1e5_m_per_s": 6.17, "resistivity_times_mean_free_path_1e-16_ohm_m2": 24.9, "lowest_plasma_frequency_eV": 3.45, "highest_plasma_frequency_eV": 3.6, "resistivity_times_mean_free_path_along_best_axis_1e-16_ohm_m2": 23.9, "resistivity_times_mean_free_path_along_worst_axis_1e-16_ohm_m2": 25.4}, "ground_state": {"method": "r²SCAN+rVV10", "program": "dft", "energy_above_hull_meV_per_atom": 50, "magnetic_order": "none"}, "notes_on_the_results": {"notes": ["The plasma frequency is 3.60 eV along c, 3.50 along b and 3.45 along a, with a root mean square of 3.52. On their own k-mesh, these sums have 0.33 states per eV and atom at the Fermi level.", "The resistivity times λ is 23.9 × 10⁻¹⁶ Ω m² along c, 25.3 along b and 25.4 along a, with a harmonic mean of 24.9."]}, "run_times": {"this_property": ["r²SCAN+rVV10 single point with band energies, 5 runs (8 atoms, 240 k-points): from 10 s (bands at 72 k-points) to 22 s (bands at 320 k-points) on 16 vCPUs (AMD EPYC), summing to 83 s.", "BoltzTraP2, band interpolation and Boltzmann transport, 3 runs (8 atoms, 5 bands): from 5 s (72 irreducible k-points) to 6 s (432 irreducible k-points) on 4 vCPUs (AMD EPYC), summing to 16 s.", "Together these used 23 vCPU-minutes."]}}